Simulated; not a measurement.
{"formula": "Bi2MnSe4", "space_group": "Fd-3m", "property": "band gap and magnetic moments under pressure", "method": {"name": "r²SCAN+rVV10, from cells of slightly less and more volume with the shape and atoms relaxed, at 0 K", "program": "dft", "known_error": "In our tests of r²SCAN on nine mostly stiff crystals without moments, the gap's dE/d ln V was on average 1.0 eV from the measured one and its dE/dP 7 meV per GPa, though a soft crystal's error per GPa can be many times that, and those tests say nothing of a magnet's slopes."}, "notes": ["The slopes leave out spin–orbit coupling, which can change them.", "The remaining notes are on the crystal's structure and ground state.", "Without spin–orbit coupling, the gap in r²SCAN+rVV10 of a compound of Pb, Bi or Po can be far wider than the real one, as it is in PbTe and Bi₂Te₃.", "With spin–orbit coupling a gap in r²SCAN+rVV10 is usually too narrow, so it needn't be nearer the real one than the gap without.", "r²SCAN+rVV10 can choose the wrong magnetic order, or give one to a crystal that really has none."], "caution": "Some of these results are doubtful; see the notes after them.", "values": {"gap_slope_with_pressure_meV_per_GPa": 8.3, "gap_slope_with_log_volume_eV": -0.46, "least_direct_gap_slope_with_log_volume_eV": -0.34, "log_moment_slope_with_log_volume": 0.16, "hydrostatic_bulk_modulus_GPa": 55.7}, "structure": {"origin_choice": 2, "cell": {"a": 11.712}, "sites": [["Bi", "16c", 0, 0, 0], ["Mn", "8b", 0.375, 0.375, 0.375], ["Se", "32e", 0.25, 0.25, 0.25]], "relaxed_in": "r²SCAN+rVV10", "starting_structure": "a calculated one from the Alexandria database"}, "ground_state": {"method": "r²SCAN+rVV10", "program": "dft", "energy_above_hull_meV_per_atom": 51, "band_gap_eV": 1.52, "band_gap_with_spin_orbit_eV": 1.11, "magnetic_order": "antiferromagnetic"}, "notes_on_the_results": {"notes": ["With 2% less and more volume (steps of 0.02 in ln V), and the shape and atoms relaxed, in the same magnetic order, the pressure changes by +1.16 and −1.07 GPa, which is a bulk modulus of 55.7 GPa.", "The r²SCAN+rVV10 gap changes by +9 meV when squeezed and by −10 meV when stretched, so dE/d ln V is −0.46 eV and dE/dP is 8.3 meV per GPa.", "The least direct gap changes by +6 meV when squeezed and by −8 meV when stretched, so its dE/d ln V is −0.34 eV and its dE/dP is 6.2 meV per GPa.", "The integral of the spin density's size, which is 0.70 μB per atom, changes by −0.33% when squeezed and by +0.31% when stretched, so d ln m/d ln V is 0.16.", "A slope of under 1 eV in the volume is within the method's error, so even its sign is unsure.", "The remaining notes are on the crystal's structure and ground state.", "Another structure of this formula, one from the Materials Project in space group C2/m, lies 50 meV per atom below the crystal."]}, "run_times": {"this_property": ["r²SCAN+rVV10 relaxation in a fixed cell, 3 runs (14 atoms, 5×5×5 k-mesh, spin-polarised): from 16 s (1 step) to 26 s (3 steps) on 16 vCPUs (AMD EPYC), summing to 61 s.", "r²SCAN+rVV10 single point with band energies, 3 runs (14 atoms, 5×5×5 k-mesh, bands at 9 k-points, spin-polarised): 9 to 14 s each on 16 vCPUs (AMD EPYC), summing to 36 s.", "Together these used 26 vCPU-minutes."]}}